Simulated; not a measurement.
{"case": "F as an interstitial at the interface of GaP on Si(001)", "method": "The results below are calculated by density functional theory, and not measured. Each follows the name of its functional. The learned potential PET-MAD relaxed 145 starting structures. From its lowest, the roomiest holes and displacements of the best, r²SCAN in our DFT code (PAW, 500 eV, Gaussian smearing of 0.1 eV) relaxed 35 to 0.02 eV/Å on a shifted 3×3 k-mesh, and gave the listed sites' values on 7×7. The cell keeps the clean superlattice's size. HSE06, also in our DFT code, ran on the whole cell at r²SCAN's structures. Its value is its difference from r²SCAN on 3×3, added to r²SCAN's. Taking that on 2×2 instead moves the energies and shifts that are given by up to 0.02 eV. For 1 of HSE06's sites our DFT code warned that a state with a gap or unpaired electrons might lie lower, which wasn't pursued. Band edges are the bulk crystal's in the same functional, placed in the cell by the potential at its atoms. For the lower density, only each region's lowest site, and any undistorted rival of a distorted one, were relaxed again by r²SCAN in a wider cell, with spin where they had it and values on 4×4. The meshes leave a change of under about 0.03 eV between the densities unresolved. A site has spin only where a moment is given. Nothing has spin–orbit coupling.", "check_against_measurements": "Eight partition energies, of B, P and As between Si or Ge and SiGe and of Be and Zn at junctions on GaAs and InP, were compared with values worked out from measured concentrations, after scaling to the measured alloy where that differed. r²SCAN had the preferred side right in all eight and missed them by 0.05 eV (root mean square), and HSE06 by 0.07 eV, against 0.12 eV for guessing no preference. Arsenic was tested only against Ge, and the values on Si are means over two ordered alloys, of which that with 25% Ge gave P no preference. No measurement tested the segregation energies to the interface itself, the shifts, the offsets, any interstitial, any other dopant or host, or any other sort of junction.", "numerical_checks": "In 13 cases at such junctions, r²SCAN single points in VASP came within 0.02 eV of our DFT code's for one segregation energy each and any shift, and a finer k-mesh moved those by up to 0.02 eV. A longer search found no lower site for that energy. In eight more, with Li, Na, Cu, Br, Tl, Pb, Sc and Cd, r²SCAN in VASP came within 0.03 eV.", "limits": "This is one ordered interface at 0 K, with one dopant atom in each cell. It has no steps, dislocations, vacancies, clusters or second phases, which can dominate a real sample, and nothing tests whether so much of the dopant would dissolve.", "interface": "Calculated figures here are r²SCAN's, unless another method is named. The cell is a coherent (001) superlattice of 27 Å of Si and 27 Å of GaP, in the diamond and zinc-blende structures, at r²SCAN's lattice constant of Si (a = 5.444 Å). The GaP is compressed by 0.1% in the plane. Each interface has one plane of Si and Ga in a chequered pattern, between a plane of Si and one of P, which keeps it neutral. The atoms and the period were relaxed in r²SCAN from the ideal lattice's sites. No other arrangement was tried, and there are no dislocations.", "definitions": "The segregation energy is that of the cell with F on the lowest site found at the interface, less that with it on the lowest found in one side's interior, both as an interstitial. It is negative where the dopant prefers the interface, which reaches from about 3.4 Å under the boundary to 3.4 Å over it. The boundary is the height at which Si, below, meets GaP. The energies in sites count from that lowest site at the interface. Every cell is neutral and has one dopant, so in an interior too the dopants form a sheet. Its carriers can pass to the other side, 1 to 2 nm away, so that reference isn't a bulk crystal's at a set Fermi level. The shift is the rise that the dopant gives to the bands of GaP against those of Si, from the electrostatic potential at each side's deep atoms, followed along its slope to the boundary. Only one of the cell's two interfaces is doped. An offset is the edge of GaP less that of Si. F was also tried in place of Si, with DFT only where the potential put that near the lowest. Sites that replace different atoms are compared at the chemical potentials that the crystals Si and GaP set. It wasn't tried in place of Ga or P, where it may lie lower.", "warnings": ["Some of these results are doubtful; see the notes after them."], "dopant_density_in_1e14_per_cm2": 1.69, "segregation_energy_eV": {"from the interior of Si": {"r2SCAN": -0.46, "HSE06": -0.35}, "from the interior of GaP": {"r2SCAN": -0.53, "HSE06": -0.66}}, "band_offset_shift_eV": {"r2SCAN": null, "HSE06": null}, "lowest_site_at_the_interface": {"relaxed_in": "r2SCAN", "place": "the interface", "sort": "as an interstitial", "height_over_the_boundary_A": 1.2, "neighbours": "1 Si at 1.74 Å"}, "partition_energy_eV": {"inside GaP less inside Si": {"r2SCAN": 0.08, "HSE06": 0.31}}, "band_offsets_eV": {"r2SCAN": {"clean": {"valence": -0.71, "conduction": 0.36}}, "HSE06": {"clean": {"valence": -0.76, "conduction": 0.32}}}, "at_a_lower_density_in_r2SCAN": {"dopant_density_in_1e14_per_cm2": 0.84, "segregation_energy_eV": {"from the interior of Si": -0.44, "from the interior of GaP": -0.22}, "band_offset_shift_eV": null, "neighbours_at_the_interface": "1 Si at 1.77 Å"}, "sites": [{"relaxed_in": "r2SCAN", "place": "the interior of Si", "sort": "as an interstitial", "height_over_the_boundary_A": -14.6, "neighbours": "2 Si at 1.75 to 1.78 Å", "counts_as_the_interface": false, "energy_eV": {"r2SCAN": 0.46, "HSE06": 0.35}}, {"relaxed_in": "r2SCAN", "place": "the interface", "sort": "as an interstitial", "height_over_the_boundary_A": -3.6, "neighbours": "2 Si at 1.75 to 1.79 Å", "counts_as_the_interface": true, "energy_eV": {"r2SCAN": 0.42}, "band_offset_shift_eV": {"r2SCAN": null}}, {"relaxed_in": "r2SCAN", "place": "the interface", "sort": "as an interstitial", "height_over_the_boundary_A": -1.1, "neighbours": "1 Si at 1.67 Å and 1 Ga at 2.03 Å", "largest_move_of_another_atom_A": 0.8, "counts_as_the_interface": true, "energy_eV": {"r2SCAN": 0.18}, "band_offset_shift_eV": {"r2SCAN": null}}, {"relaxed_in": "r2SCAN", "place": "the interface", "sort": "as an interstitial", "height_over_the_boundary_A": 1.2, "neighbours": "1 Si at 1.74 Å", "counts_as_the_interface": true, "energy_eV": {"r2SCAN": 0.0, "HSE06": 0.0}, "band_offset_shift_eV": {"r2SCAN": null, "HSE06": null}}, {"relaxed_in": "r2SCAN", "place": "the interface", "sort": "as an interstitial", "height_over_the_boundary_A": 4.0, "neighbours": "4 Ga at 2.17 to 2.41 Å", "counts_as_the_interface": true, "energy_eV": {"r2SCAN": 0.21}, "band_offset_shift_eV": {"r2SCAN": null}}, {"relaxed_in": "r2SCAN", "place": "the interior of GaP", "sort": "as an interstitial", "height_over_the_boundary_A": 12.3, "neighbours": "4 Ga at 2.26 to 2.29 Å", "counts_as_the_interface": false, "energy_eV": {"r2SCAN": 0.53, "HSE06": 0.66}}, {"relaxed_in": "r2SCAN", "place": "the interior of GaP", "sort": "as an interstitial", "height_over_the_boundary_A": 15.0, "neighbours": "4 Ga at 2.27 to 2.28 Å", "counts_as_the_interface": false, "energy_eV": {"r2SCAN": 0.53}}], "change_in_an_electrons_potential_energy": {"about": "In r²SCAN, with the dopant on that lowest site: the median over the other atoms in slices of 4 Å, against the deep atoms of Si.", "height_over_the_boundary_A": [-25, -22, -18, -14, -10, -5, -2, 2, 5, 10, 14, 18, 22, 26], "eV": [0.0, -0.01, -0.01, 0.0, 0.02, 0.07, 0.15, 0.42, 0.39, 0.33, 0.25, 0.18, 0.11, 0.04]}, "why_null": ["For r²SCAN's shift, HSE06's shift, the lower density's shift and a shift in sites: the doped cell has a partly filled band or bent bands, so that the shift depends on where it's read."], "structures": {"about": "Cartesian positions in Å, both relaxed in r²SCAN. The doped one has the lowest site at the interface, and began from PET-MAD's relaxed structure. Atoms count from 1.", "cell": [[7.6995, 0.0, 0.0], [0.0, 7.6995, 0.0], [0.0, 0.0, 54.4692]], "boundary_z": 26.53, "clean": ["Si 1.954 0.000 0.697", "Si 5.804 3.850 0.697", "Si 5.744 0.000 0.697", "Si 1.895 3.850 0.697", "Si 1.924 1.925 2.053", "Si 5.774 5.775 2.053", "Si 1.924 5.775 2.053", "Si 5.774 1.925 2.053", "Si 3.849 1.946 3.414", "Si -0.001 5.796 3.414", "Si 3.849 5.754 3.414", "Si -0.001 1.904 3.415", "Si -0.001 0.000 4.793", "Si 3.849 3.850 4.792", "Si 3.849 0.000 4.757", "Si -0.001 3.850 4.757", "Si 1.932 0.000 6.136", "Si 5.782 3.850 6.136", "Si 5.766 0.000 6.136", "Si 1.917 3.850 6.136", "Si 1.924 1.925 7.497", "Si 5.774 5.775 7.497", "Si 1.924 5.775 7.497", "Si 5.774 1.925 7.497", "Si 3.849 1.928 8.858", "Si -0.001 5.778 8.858", "Si 3.849 5.772 8.858", "Si -0.001 1.922 8.857", "Si -0.001 0.000 10.221", "Si 3.849 3.850 10.221", "Si 3.849 0.000 10.216", "Si -0.001 3.850 10.216", "Si 1.925 0.000 11.580", "Si 5.775 3.850 11.580", "Si 5.773 0.000 11.580", "Si 1.923 3.850 11.580", "Si 1.924 1.925 12.941", "Si 5.774 5.775 12.941", "Si 1.924 5.775 12.941", "Si 5.774 1.925 12.941", "Si 3.849 1.924 14.302", "Si -0.001 5.774 14.302", "Si 3.849 5.775 14.302", "Si -0.001 1.926 14.302", "Si -0.001 0.000 15.661", "Si 3.849 3.850 15.661", "Si 3.848 0.000 15.665", "Si -0.001 3.850 15.665", "Si 1.921 0.000 17.024", "Si 5.771 3.850 17.024", "Si 5.776 0.000 17.024", "Si 1.927 3.850 17.024", "Si 1.924 1.925 18.385", "Si 5.774 5.775 18.385", "Si 1.924 5.775 18.385", "Si 5.773 1.925 18.385", "Si 3.849 1.917 19.746", "Si -0.001 5.767 19.746", "Si 3.849 5.783 19.746", "Si -0.001 1.933 19.746", "Si -0.001 0.000 21.089", "Si 3.849 3.850 21.089", "Si 3.849 0.000 21.125", "Si -0.001 3.850 21.125", "Si 1.903 0.000 22.467", "Si 5.753 3.850 22.467", "Si 5.795 0.000 22.467", "Si 1.945 3.850 22.467", "Si 1.924 1.925 23.829", "Si 5.774 5.774 23.829", "Si 1.924 5.775 23.829", "Si 5.774 1.925 23.829", "Si 3.849 1.894 25.184", "Si 0.000 5.745 25.184", "Si 3.849 5.803 25.184", "Si -0.001 1.954 25.185", "Ga -0.001 0.000 26.506", "Ga 3.849 3.849 26.506", "Si 3.849 -0.001 26.549", "Si 0.000 3.850 26.549", "P 1.971 0.000 27.891", "P 5.821 3.850 27.890", "P 5.727 0.000 27.891", "P 1.877 3.849 27.891", "Ga 1.924 1.924 29.258", "Ga 5.774 5.775 29.259", "Ga 1.925 5.774 29.259", "Ga 5.774 1.925 29.258", "P 3.849 1.945 30.623", "P 0.000 5.795 30.623", "P 3.850 5.754 30.623", "P -0.001 1.904 30.623", "Ga 0.000 0.000 32.006", "Ga 3.849 3.850 32.006", "Ga 3.849 0.000 31.971", "Ga 0.000 3.850 31.971", "P 1.932 0.000 33.353", "P 5.782 3.850 33.353", "P 5.767 0.000 33.353", "P 1.917 3.850 33.353", "Ga 1.925 1.925 34.718", "Ga 5.774 5.775 34.718", "Ga 1.925 5.775 34.718", "Ga 5.774 1.925 34.718", "P 3.850 1.927 36.082", "P 0.000 5.777 36.082", "P 3.849 5.773 36.082", "P 0.000 1.923 36.082", "Ga 0.000 0.000 37.448", "Ga 3.849 3.850 37.448", "Ga 3.850 0.000 37.445", "Ga 0.000 3.850 37.445", "P 1.925 0.000 38.811", "P 5.775 3.850 38.811", "P 5.774 0.000 38.811", "P 1.924 3.850 38.811", "Ga 1.924 1.925 40.176", "Ga 5.774 5.775 40.176", "Ga 1.924 5.775 40.176", "Ga 5.774 1.925 40.176", "P 3.849 1.925 41.540", "P 0.000 5.774 41.540", "P 3.849 5.775 41.540", "P 0.000 1.926 41.540", "Ga -0.001 0.000 42.903", "Ga 3.849 3.850 42.903", "Ga 3.849 0.000 42.906", "Ga 0.000 3.850 42.906", "P 1.922 0.000 44.269", "P 5.772 3.850 44.269", "P 5.776 0.000 44.269", "P 1.926 3.850 44.269", "Ga 1.924 1.925 45.634", "Ga 5.774 5.775 45.634", "Ga 1.924 5.775 45.634", "Ga 5.774 1.925 45.634", "P 3.849 1.918 46.998", "P -0.001 5.767 46.998", "P 3.849 5.783 46.998", "P -0.001 1.933 46.998", "Ga 0.000 0.000 48.345", "Ga 3.849 3.850 48.345", "Ga 3.849 0.000 48.380", "Ga -0.001 3.850 48.380", "P 1.904 0.000 49.728", "P 5.753 3.850 49.728", "P 5.794 0.000 49.728", "P 1.945 3.850 49.728", "Ga 1.924 1.925 51.093", "Ga 5.774 5.775 51.093", "Ga 1.924 5.775 51.093", "Ga 5.774 1.925 51.092", "P 3.849 1.878 52.460", "P -0.001 5.728 52.461", "P 3.849 5.822 52.461", "P -0.001 1.972 52.460", "Ga -0.001 0.001 53.845", "Ga 3.849 3.850 53.845", "Si 3.849 0.000 53.802", "Si -0.001 3.850 53.802"], "doped": ["Si 1.982 -0.002 0.686", "Si 5.832 3.848 0.686", "Si 5.773 -0.002 0.686", "Si 1.923 3.848 0.686", "Si 1.953 1.922 2.039", "Si 5.803 5.772 2.039", "Si 1.953 5.772 2.039", "Si 5.803 1.922 2.039", "Si 3.878 1.940 3.398", "Si 0.028 5.790 3.398", "Si 3.878 5.748 3.398", "Si 0.028 1.898 3.398", "Si 0.028 -0.007 4.775", "Si 3.878 3.843 4.774", "Si 3.878 -0.007 4.739", "Si 0.028 3.843 4.739", "Si 1.961 -0.010 6.116", "Si 5.811 3.840 6.116", "Si 5.795 -0.010 6.116", "Si 1.945 3.840 6.116", "Si 1.953 1.914 7.474", "Si 5.802 5.764 7.475", "Si 1.953 5.764 7.475", "Si 5.802 1.914 7.474", "Si 3.878 1.914 8.833", "Si 0.028 5.764 8.834", "Si 3.878 5.758 8.834", "Si 0.028 1.908 8.833", "Si 0.028 -0.014 10.195", "Si 3.877 3.835 10.195", "Si 3.877 -0.014 10.190", "Si 0.027 3.834 10.190", "Si 1.953 -0.017 11.552", "Si 5.803 3.832 11.552", "Si 5.801 -0.017 11.552", "Si 1.951 3.832 11.552", "Si 1.952 1.906 12.912", "Si 5.803 5.756 12.909", "Si 1.951 5.756 12.909", "Si 5.802 1.906 12.912", "Si 3.877 1.902 14.272", "Si 0.027 5.753 14.270", "Si 3.877 5.754 14.266", "Si 0.027 1.904 14.271", "Si 0.027 -0.023 15.628", "Si 3.877 3.829 15.625", "Si 3.877 -0.026 15.630", "Si 0.027 3.829 15.631", "Si 1.950 -0.028 16.988", "Si 5.798 3.827 16.986", "Si 5.804 -0.028 16.988", "Si 1.956 3.827 16.986", "Si 1.957 1.899 18.340", "Si 5.803 5.748 18.351", "Si 1.951 5.748 18.351", "Si 5.796 1.899 18.340", "Si 3.877 1.894 19.706", "Si 0.027 5.732 19.713", "Si 3.877 5.758 19.708", "Si 0.027 1.902 19.684", "Si 0.027 -0.020 21.034", "Si 3.877 3.826 21.052", "Si 3.877 -0.024 21.086", "Si 0.027 3.798 21.078", "Si 1.925 -0.014 22.414", "Si 5.784 3.801 22.421", "Si 5.829 -0.014 22.415", "Si 1.969 3.801 22.420", "Si 1.975 1.888 23.820", "Si 5.839 5.744 23.757", "Si 1.914 5.744 23.756", "Si 5.779 1.888 23.820", "Si 3.876 1.732 25.209", "Si 0.027 5.753 25.176", "Si 3.876 5.764 25.007", "Si 0.027 1.965 25.133", "Ga 0.027 0.040 26.491", "Ga 3.877 3.794 26.493", "Si 3.877 -0.271 26.774", "Si 0.027 3.841 26.542", "P 1.897 0.092 27.931", "P 5.869 3.881 27.882", "P 5.856 0.093 27.931", "P 1.885 3.881 27.882", "Ga 1.921 1.995 29.296", "Ga 5.825 5.833 29.288", "Ga 1.929 5.832 29.288", "Ga 5.833 1.996 29.296", "P 3.877 1.986 30.632", "P 0.027 5.806 30.687", "P 3.877 5.794 30.661", "P 0.027 1.957 30.689", "Ga 0.027 0.026 32.042", "Ga 3.877 3.889 32.033", "Ga 3.877 0.038 31.996", "Ga 0.027 3.885 32.043", "P 1.962 0.037 33.385", "P 5.799 3.878 33.398", "P 5.791 0.037 33.385", "P 1.954 3.878 33.398", "Ga 1.954 1.953 34.754", "Ga 5.797 5.809 34.747", "Ga 1.957 5.809 34.747", "Ga 5.799 1.953 34.754", "P 3.877 1.951 36.119", "P 0.027 5.806 36.107", "P 3.877 5.803 36.116", "P 0.027 1.950 36.114", "Ga 0.027 0.025 37.473", "Ga 3.877 3.877 37.474", "Ga 3.877 0.026 37.477", "Ga 0.027 3.879 37.468", "P 1.951 0.023 38.838", "P 5.803 3.874 38.835", "P 5.803 0.023 38.838", "P 1.950 3.874 38.835", "Ga 1.951 1.948 40.195", "Ga 5.802 5.796 40.196", "Ga 1.951 5.796 40.196", "Ga 5.803 1.948 40.195", "P 3.877 1.944 41.558", "P 0.027 5.792 41.560", "P 3.877 5.794 41.559", "P 0.027 1.945 41.559", "Ga 0.027 0.018 42.917", "Ga 3.877 3.867 42.916", "Ga 3.877 0.018 42.919", "Ga 0.027 3.867 42.921", "P 1.950 0.015 44.282", "P 5.799 3.864 44.282", "P 5.804 0.015 44.282", "P 1.955 3.864 44.282", "Ga 1.952 1.938 45.641", "Ga 5.802 5.788 45.641", "Ga 1.952 5.788 45.641", "Ga 5.802 1.938 45.641", "P 3.877 1.927 47.005", "P 0.027 5.777 47.005", "P 3.877 5.793 47.005", "P 0.028 1.943 47.005", "Ga 0.028 0.009 48.346", "Ga 3.877 3.859 48.346", "Ga 3.877 0.009 48.382", "Ga 0.028 3.859 48.382", "P 1.932 0.006 49.729", "P 5.782 3.856 49.728", "P 5.823 0.006 49.729", "P 1.973 3.856 49.728", "Ga 1.953 1.930 51.088", "Ga 5.803 5.779 51.088", "Ga 1.953 5.779 51.088", "Ga 5.802 1.930 51.088", "P 3.878 1.880 52.454", "P 0.028 5.729 52.454", "P 3.878 5.823 52.454", "P 0.028 1.973 52.454", "Ga 0.028 0.001 53.835", "Ga 3.878 3.850 53.835", "Si 3.878 0.001 53.792", "Si 0.028 3.850 53.792", "F 3.877 5.983 27.748"]}, "notes_on_the_results": {"warnings": ["In r²SCAN the segregation energy from GaP changes by +0.31 eV at the lower density, so the main value isn't a lone dopant's."]}, "run_times": ["r²SCAN relaxation in our DFT code, 41 runs (160 to 321 atoms): 74 to 647 s each on 16 vCPUs (AMD EPYC).", "search of the dopant's sites with the learned potential PET-MAD (160 atoms): 290 s on 16 vCPUs (Intel Xeon).", "r²SCAN single point in our DFT code, 22 runs (160 to 161 atoms): 34 to 542 s each on 16 vCPUs (AMD EPYC).", "run in our DFT code that needed a larger machine (160 atoms): 222 s on 16 vCPUs (AMD EPYC).", "HSE06 single point in our DFT code (160 atoms): 172 s on 60 vCPUs (Intel Xeon).", "HSE06 single point in our DFT code, 3 runs (161 atoms): 173 to 216 s each on 32 vCPUs (AMD EPYC).", "HSE06 single point in our DFT code, 4 runs (160 to 161 atoms): 110 to 183 s each on 16 vCPUs (AMD EPYC).", "r²SCAN single point in our DFT code (320 atoms): 264 s on 60 vCPUs (Intel Xeon).", "r²SCAN single point in our DFT code, 3 runs (321 atoms): 318 to 461 s each on 32 vCPUs (AMD EPYC).", "r²SCAN band edges of a bulk crystal in our DFT code, 4 runs (2 atoms): 4 to 9 s each on 16 vCPUs (AMD EPYC).", "HSE06 band edges of a bulk crystal in our DFT code, 2 runs (2 atoms): 6 to 13 s each on 16 vCPUs (AMD EPYC)."]}